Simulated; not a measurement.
{"formula": "La5Sn2Ge", "space_group": "Pbam", "property": "orbital make-up of the electronic states", "method": {"name": "r²SCAN, with Löwdin's projections of the states", "program": "our DFT code", "known_error": "In our tests on 61 crystals, our DFT code and VASP agreed within 0.05 eV on a centre and 1 point on a share nine times in ten, but another choice of orbitals often changes a share by 10 to 60% of itself, and typically moves a centre by 0.1 eV, or by 0.3 for an early metal's d and 0.7 for a metal's p."}, "notes": ["Our DFT code projects the states on free atoms' orbitals, made orthogonal by Löwdin's method, and our own script averages over energy, so counts and shares are approximate.", "A shell's centre is the mean energy of the middle 80% of its filled states, over all its element's atoms, and its marks are the means around their 10% and 90% points. Its count includes its share of the bonds, so a formally empty shell has one too.", "Energies are from the Fermi level, and states are counted down to −12 eV, or −17 for La 5d, Sn 5s, Sn 5p, Ge 4s and Ge 4p. A shell may have gaps between its marks, so its centre is a mean and needn't be a level. Weight in a distant band can pull a mark far out, and the centre too.", "Densities of states are of both spins, and are converged to about 5%, except beside narrow peaks and in dips. Those at the Fermi level are averaged over about 0.1 eV, so beside a steep edge they take in its tail.", "The rest of the states lies in shells that aren't named, such as most elements' outer s, or in no orbital, as between the atoms. Most metals' empty p shells aren't projected on, so their neighbours' counts and shares take in part of that weight.", "The d shell of La is wide enough to take in part of the neighbours' states, so its weight in the filled states and at the Fermi level can be too high.", "The f shell of La is empty in the free atom, so its count is mixed in from other states, and its weight in the filled states and at the Fermi level depends much on the projection.", "These states are calculated without spin–orbit coupling, which would split Sn 5p.", "The remaining notes are on the crystal's structure and ground state.", "r²SCAN can give a metal moments that are too large, or that the real one lacks, and can choose the wrong order."], "caution": "The crystal's structure or ground state is in some doubt; see the notes after the results.", "structure": {"cell": {"a": 8.533, "b": 13.103, "c": 4.8}, "sites": [["La", "2a", 0, 0, 0], ["La", "4g", 0.1466, 0.2918, 0], ["La", "4h", 0.1986, 0.5687, 0.5], ["Sn", "4h", 0.0768, 0.8286, 0.5], ["Ge", "2c", 0, 0.5, 0]], "relaxed_in": "r²SCAN", "starting_structure": "a calculated one from the Alexandria database"}, "values": {"filled_shells": {"La 5d": {"electrons_per_atom": 2.1, "centre_eV": -1.49, "lower_mark_eV": -5.0, "upper_mark_eV": -0.3}, "La 4f": {"electrons_per_atom": 0.1, "centre_eV": -1.16, "lower_mark_eV": -3.3, "upper_mark_eV": -0.3}, "Sn 5s": {"electrons_per_atom": 1.4, "centre_eV": -6.84, "lower_mark_eV": -7.1, "upper_mark_eV": -6.2}, "Sn 5p": {"electrons_per_atom": 3.1, "centre_eV": -1.47, "lower_mark_eV": -2.5, "upper_mark_eV": -0.8}, "Ge 4s": {"electrons_per_atom": 1.3, "centre_eV": -7.87, "lower_mark_eV": -8.0, "upper_mark_eV": -7.3}, "Ge 4p": {"electrons_per_atom": 2.9, "centre_eV": -1.7, "lower_mark_eV": -2.6, "upper_mark_eV": -1.0}}, "states_at_the_fermi_level_per_eV_per_atom": 0.52, "mean_states_per_eV_per_atom_in_ranges_from_the_fermi_level": {"−1.5 to 0 eV": 0.95, "−0.3 to 0 eV": 0.49, "0 to 0.3 eV": 0.82, "0 to 1.5 eV": 1.11}, "shares_at_the_fermi_level_percent": {"La 5d": 77, "La 4f": 7, "Sn 5p": 6, "Ge 4p": 3, "the rest": 7}, "states_at_the_fermi_level_per_eV_per_atom_of_its_element": {"La 5d": 0.65, "La 4f": 0.055, "Sn 5s": 0.005, "Sn 5p": 0.12, "Ge 4s": 0.019, "Ge 4p": 0.12}}, "ground_state": {"method": "r²SCAN", "program": "our DFT code", "energy_above_hull_meV_per_atom": 20, "magnetic_order": "ferromagnetic", "kind_of_order_is_decided_in_this_method": false}, "notes_on_the_results": {"notes": ["Within 1.5 eV of the Fermi level the density of states, per eV and atom and averaged over about 0.1 eV, is highest (2.06) at the upper end of that range. Within 1.5 eV of the Fermi level it is lowest (0.45) at −0.10 eV.", "The remaining notes are on the crystal's structure and ground state.", "The crystal lies 20 meV per atom above another structure of this formula, one built by analogy with a form of La₅TcSn₂, in space group Pnma.", "The magnetic order is undecided, since the lowest states are too close to rank with confidence."]}, "run_times": {"this_property": ["Our DFT code, r²SCAN single point with density of states (16 atoms, 96 k-points, 560-point k-mesh for the density of states, spin-polarised): 3.1 min on 16 vCPUs (AMD EPYC)."]}}